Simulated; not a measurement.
{"formula": "Ca2ScNi9", "space_group": "R-3m", "property": "magnetic ground state among collinear orders", "method": {"name": "r²SCAN", "program": "dft", "known_error": "On metals of V to Ni other than oxides and halides in our tests, it told rightly whether a magnet has a net moment or is an antiferromagnet in 82 of 96, made strong magnets' net moments 14% too large on average, and gave moments to 13 of 22 that have no magnetic order. Its competing phases and elements may have used any of our builds. Put on one zero, their energies agreed within 0.13 meV per atom in nine of ten, but about one magnetic run in fifty ended in another state."}, "notes": ["The moments are spins alone, and a site's is that within a sphere whose radius is about 0.4 of its atom's shortest bond.", "A label such as Ni1 counts that element's sites, in the structure's order.", "Moments that are too large can reverse the polarisation's sign, as they do in iron.", "In our tests r²SCAN made most magnetic metals' net moments too large, a few by over half. A weak moment can be several times too large, and even a large one may not be real."], "caution": "Some of these results are doubtful; see the notes after them.", "structure": {"cell": {"a": 4.849, "c": 24.235}, "sites": [["Ca", "6c", 0, 0, 0.14], ["Sc", "3a", 0, 0, 0], ["Ni", "3b", 0, 0, 0.5], ["Ni", "6c", 0, 0, 0.3328], ["Ni", "18h", 0.166, 0.834, 0.4127]], "relaxed_in": "r²SCAN", "starting_structure": "a calculated one from the Alexandria database"}, "values": {"magnetic_order": "ferromagnetic", "kind_of_order_is_decided_in_this_method": false, "net_moment_μB_per_formula_unit": 2.59, "magnetisation_T": 0.18, "site_moments_μB": {"Ca": -0.05, "Sc": -0.11, "Ni1": 0.22, "Ni2": 0.4, "Ni3": 0.4}, "spin_polarisation_at_fermi_level_percent": -38, "list_of_orders": [{"order": "parallel spins", "energy_meV_per_magnetic_atom": 0}, {"order": "spins opposed in all of the Ni3–Ni3 pairs at 4.46 Å (0.4 μB on only 8/9 of the Ni)", "energy_meV_per_magnetic_atom": 2.6}, {"order": "no moments", "energy_meV_per_magnetic_atom": 19.9}]}, "ground_state": {"method": "r²SCAN", "program": "dft", "energy_above_hull_meV_per_atom": 32}, "notes_on_the_results": {"notes": ["By their coarse meshes of k-points, the list's energies can be several meV off.", "The polarisation is averaged over about 0.1 eV, and is negative since it favours the minority spin.", "The magnetic order is undecided, since the lowest states are too close to rank with confidence. One of them has opposed spins and no net moment, and the values are for another. DFT often gives a metal weak moments that the real one lacks, so this one's may not be real.", "This is the lowest state found from nine collinear starts. The list's distances and energies, per Ni, are from rougher runs with fewer k-points, on the structure relaxed from parallel spins. With the two compared states relaxed and with the full k-points, the best other state lies 2.2 meV per Ni higher."]}}